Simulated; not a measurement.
{"property": "binding energies and charge levels of a defect pair", "host": "silicon", "formula": "Si", "space_group": "Fd-3m", "defect": "Au on a site of Si next to an interstitial O", "symbol": "Au_Si–O_i", "method": "The defects' values and the gaps are calculated by DFT, and not measured. The main ones are the hybrid HSE06's, with r²SCAN's beside them where those were obtained. The program is the DFT code, a plane-wave PAW code, at 420 eV, with one mean-value k-point in each supercell. In every functional the cell is held at r²SCAN's lattice, and the host's sites and the distances between them are r²SCAN's. At each charge r²SCAN relaxed many starts in the small cell (sites, bonds made or broken, spins and random moves), and the best of those in the main cell. HSE06 then relaxed the best few at the charges that might be stable, with further starts where a carrier might settle on one atom. In the main cell the lowest states' energies add r²SCAN's change from that k-point to a 2×2×2 mesh. Charged cells have Kumagai and Oba's correction (Phys. Rev. B 89, 195205), by our own code, with the static permittivity. Band edges are the perfect crystal's in the same functional, a hybrid's from a coarse mesh plus r²SCAN's change to a fine one, and they aren't shifted to the measured gap. As a check of the size, r²SCAN's lowest structures were relaxed again in the large cell. There is no spin–orbit coupling, dispersion term or vibrational energy. Each run's spin is collinear and fixed. Open shells with no net spin were tried only on dangling bonds in a covalent crystal, or where some moments had turned over by themselves. Holes on separate anions were mostly tried only with parallel spins, so their net spin is undecided.", "known_error": "Against 60 measured levels of pairs, most of them in Si and none a deep one in an oxide, this method's HSE06 missed by 0.09 eV on average and by at most 0.42, so close levels or spins may be in the wrong order, and 14 of the 60 came out metastable or at or beyond a band's edge. Against 18 measured binding energies HSE06 missed by 0.21 eV on average and by at most 0.74, nearly always binding too strongly. Other functionals' values weren't checked against measurements. Levels in wide-gap oxides and nitrides are probably less sure, since they move with the share of exact exchange. The large cell moved about 95% of r²SCAN's levels and bindings by 0.09 eV or less, though it tends to move a layered host's further. Searching 61 defects again, with three times the random moves, found a lower state in HSE06 for 5 of them, by 0.2 to 0.5 eV, and at 7 of 183 stable charges.", "definitions": "The two parts are nearest neighbours of their kinds of site, and an interstitial lies beside its partner or on an atom beside it. A binding energy is the separate parts' energy less the pair's, so it's positive where they attract. At a fixed charge the parts share it in the cheapest way that their counted states allow, which may leave a hole (h⁺) or an electron (e⁻) to the crystal. At a given Fermi level each has its own stable charge, and electrons come and go at that level. A neutral defect is the lowest of its neutral state and its charged ones with their carriers given to the crystal, at the band's edge or self-trapped. Each charge has the lowest sites, shape and spin that were found for it, so a level may join states on unlike sites. Levels are thermodynamic. Stable charges, structures and unlabelled values are HSE06's. A level at or just beyond an edge is of a localised state, and may lie inside the real gap, above all where HSE06's is too narrow. Another functional's values are for the same charges, from its own valence band, and may lie outside its own gap. They're left out where no such state was obtained in it, or its lowest isn't counted. A state isn't counted if a carrier has over 30% of its weight spread on the far half of the atoms, so shallow, hydrogen-like levels are missing, and such a donor or acceptor shows as charged across the gap. Nor is one in which the host breaks down at an extreme charge, by joining its anions with more holes than the parts bring or by further atoms leaving their sites, though most that have a milder charge's shape do count, as do most pairs with v_O at +2. Such states weren't searched in full. A state's energy is its cell's less the perfect cell's, with its electrons exchanged at the valence band's top and no reservoir for its atoms. Its nearest atoms are in Å from its middle. An atom's moment is the spin in its share of the cell, which can be a neighbour's dangling bond's. A small v is a vacancy.", "notes_with_values_in_HSE06_unless_they_name_another_method": ["Some of these results are doubtful; see the notes after them."], "band_gap_eV": {"HSE06": 1.14, "r2SCAN": 0.77}, "binding_energies": {"at_fixed_charge": [{"reaction": "Au_Si(+1) + O_i(0) → Au_Si–O_i(+1)", "binding_eV": {"HSE06": 0.63, "r2SCAN": 0.55, "r2SCAN_in_the_large_cell": 0.55}}, {"reaction": "Au_Si(0) + O_i(0) → Au_Si–O_i(0)", "binding_eV": {"HSE06": 0.54, "r2SCAN": 0.49, "r2SCAN_in_the_large_cell": 0.48}}, {"reaction": "Au_Si(-1) + O_i(0) → Au_Si–O_i(-1)", "binding_eV": {"HSE06": 0.51, "r2SCAN": 0.47, "r2SCAN_in_the_large_cell": 0.45}}], "by_fermi_level_in_HSE06": [{"fermi_level": "the valence band's top", "reaction": "Au_Si(+1) + O_i(0) → Au_Si–O_i(+1)", "binding_eV": {"HSE06": 0.63}}, {"fermi_level": "mid-gap", "reaction": "Au_Si(0) + O_i(0) → Au_Si–O_i(0)", "binding_eV": {"HSE06": 0.54}}, {"fermi_level": "the conduction band's bottom", "reaction": "Au_Si(-1) + O_i(0) → Au_Si–O_i(-1)", "binding_eV": {"HSE06": 0.51}}], "between_neutral_defects_in_HSE06": {"binding_eV": {"HSE06": 0.54}, "with_their_carriers_in_the_crystal": []}}, "stable_charges_in_HSE06": [1, 0, -1], "charge_transition_levels": [{"transition": "(+1/0)", "above_valence_band_eV": {"HSE06": 0.28, "r2SCAN": 0.14, "r2SCAN_in_the_large_cell": 0.17}, "below_conduction_band_in_HSE06_eV": 0.86}, {"transition": "(0/-1)", "above_valence_band_eV": {"HSE06": 0.71, "r2SCAN": 0.53, "r2SCAN_in_the_large_cell": 0.54}, "below_conduction_band_in_HSE06_eV": 0.44}], "parts_alone": {"Au_Si": {"stable_charges_in_HSE06": [1, 0, -1], "charge_transition_levels": [{"transition": "(+1/0)", "above_valence_band_eV": {"HSE06": 0.19, "r2SCAN": 0.08, "r2SCAN_in_the_large_cell": 0.1}, "below_conduction_band_in_HSE06_eV": 0.96}, {"transition": "(0/-1)", "above_valence_band_eV": {"HSE06": 0.68, "r2SCAN": 0.52, "r2SCAN_in_the_large_cell": 0.51}, "below_conduction_band_in_HSE06_eV": 0.46}], "levels_at_or_just_beyond_an_edge_in_HSE06": [{"transition": "(+2/+1)", "above_valence_band_eV": {"HSE06": -0.08, "r2SCAN": -0.15, "r2SCAN_in_the_large_cell": -0.1}, "below_conduction_band_in_HSE06_eV": 1.23}, {"transition": "(-1/-2)", "above_valence_band_eV": {"HSE06": 1.18, "r2SCAN": 0.94, "r2SCAN_in_the_large_cell": 0.93}, "below_conduction_band_in_HSE06_eV": -0.04}]}, "O_i": {"stable_charges_in_HSE06": [0], "charge_transition_levels": []}}, "states": [{"method": "HSE06, with r²SCAN's change to the finer mesh in its energy", "charge": 1, "stable_for_fermi_levels_eV": [0.0, 0.28], "net_spin_μB": 0, "structure": "One Au lies on a 4-fold site of Si, with 4 Si at 2.38 to 2.45 Å and 1 O at 2.84 Å. One O lies between the sites, with 2 Si at 1.62 to 1.64 Å. Those two atoms are 2.84 Å apart. Of the host's other atoms, these have drawn apart: Si–Si from 2.36 to 3.20 Å.", "energy_eV": {"HSE06": -13081.971}, "of_which_Kumagai_Oba_correction_eV": 0.157, "nearest_atoms": ["Au -0.26 -0.99 0.99", "O 0.26 0.99 -0.99", "Si 1.47 0.23 -0.23", "Si -0.50 2.01 -2.01", "Si 1.34 -2.23 2.24", "Si -1.80 -2.16 -0.51", "Si -1.80 0.52 2.16", "Si -1.74 0.55 -3.33", "Si -1.74 3.33 -0.54", "Si 2.59 -0.97 -1.88", "Si 2.59 1.88 0.97"], "next_state_found": {"method": "HSE06, with r²SCAN's change to the finer mesh in its energy", "higher_by_eV": {"HSE06": 0.26}, "net_spin_μB": 2, "structure": "One Au lies on a 4-fold site of Si, with 4 Si at 2.40 to 2.45 Å and 1 O at 2.88 Å. One O lies between the sites, with 2 Si at 1.61 to 1.64 Å. Those two atoms are 2.88 Å apart. Of the host's other atoms, these have drawn apart: Si–Si from 2.36 to 3.20 Å. Its largest moments, in μB, are 0.30 on Au, 0.27 on Si, 0.26 on Si, 0.10 on Si and 0.10 on Si."}}, {"method": "HSE06, with r²SCAN's change to the finer mesh in its energy", "charge": 0, "stable_for_fermi_levels_eV": [0.28, 0.71], "net_spin_μB": 1, "structure": "One O lies between the sites, with 2 Si at 1.62 to 1.63 Å. One Au lies on a 4-fold site of Si, with 4 Si at 2.37 to 2.43 Å and 1 O at 2.84 Å. Those two atoms are 2.84 Å apart. Of the host's other atoms, these have drawn apart: Si–Si from 2.36 to 3.21 Å. Its largest moments, in μB, are 0.18 on Si, 0.18 on Si and 0.17 on Au.", "energy_eV": {"HSE06": -13081.69}, "of_which_Kumagai_Oba_correction_eV": 0, "nearest_atoms": ["O -0.29 -0.98 0.99", "Au 0.29 0.98 -0.99", "Si -1.46 -0.19 0.19", "Si 0.49 -2.00 2.00", "Si -1.33 2.20 -2.21", "Si 1.73 -0.55 -2.21", "Si 1.73 2.21 0.54", "Si 1.73 -0.53 3.32", "Si 1.73 -3.32 0.53", "Si -2.58 0.98 1.86", "Si -2.58 -1.86 -0.98"]}, {"method": "HSE06, with r²SCAN's change to the finer mesh in its energy", "charge": -1, "stable_for_fermi_levels_eV": [0.71, 1.14], "net_spin_μB": 0, "structure": "One Au lies on a 4-fold site of Si, with 4 Si at 2.36 to 2.39 Å and 1 O at 2.88 Å. One O lies between the sites, with 2 Si at 1.62 Å. Those two atoms are 2.88 Å apart. Of the host's other atoms, these have drawn apart: Si–Si from 2.36 to 3.22 Å.", "energy_eV": {"HSE06": -13080.981}, "of_which_Kumagai_Oba_correction_eV": 0.033, "nearest_atoms": ["Au -1.00 0.99 -0.34", "O 1.00 -0.99 0.34", "Si 0.14 -0.15 1.43", "Si 1.99 -1.99 -0.46", "Si -2.16 2.18 1.33", "Si -2.24 -0.59 -1.63", "Si 0.58 2.25 -1.62", "Si 1.82 0.99 2.58", "Si 3.31 -0.51 -1.70", "Si -0.99 -1.83 2.58", "Si 0.51 -3.31 -1.70", "Si 3.25 -3.25 1.08"], "next_state_found": {"method": "HSE06", "higher_by_eV": {"HSE06": 0.36}, "net_spin_μB": 2, "structure": "One Au lies on a 4-fold site of Si, with 4 Si at 2.36 to 2.43 Å. One O lies between the sites, with 2 Si at 1.61 to 1.62 Å. Those two atoms are 3.13 Å apart. Of the host's other atoms, these have drawn apart: Si–Si from 2.36 to 3.22 Å. Its largest moments, in μB, are 0.37 on Au, 0.26 on Si, 0.20 on Si, 0.14 on Si and 0.12 on Si."}}, {"method": "HSE06, with r²SCAN's change to the finer mesh in its energy", "charge": -2, "stable_for_fermi_levels_eV": null, "net_spin_μB": 1, "structure": "One Au lies on a 4-fold site of Si, with 4 Si at 2.35 to 2.38 Å. One O lies between the sites, with 2 Si at 1.61 to 1.62 Å. Those two atoms are 3.11 Å apart. Of the host's other atoms, these have drawn apart: Si–Si from 2.36 to 3.22 Å. Its largest moments, in μB, are 0.17 on Au, 0.16 on Si and 0.10 on Si.", "energy_eV": {"HSE06": -13079.521}, "of_which_Kumagai_Oba_correction_eV": 0.253}], "search": {"charges_tried": [-5, -4, -3, -2, -1, 0, 1, 2, 3], "r2SCAN_relaxations_in_the_small_cell": 513, "r2SCAN_relaxations_in_the_main_cell": 26, "HSE06_relaxations": 9}, "host_crystal": {"lattice": "relaxed in r²SCAN", "primitive_cell_Å": ["0.0000 2.7221 -2.7221", "-2.7221 -2.7221 0.0000", "0.0000 2.7221 2.7221"], "atoms_Å": ["Si -2.0415 0.6805 -2.0416", "Si -0.6805 2.0416 2.0416"], "static_permittivity_in_r2SCAN_xx_yy_zz": [11.7, 11.7, 11.7], "supercells": {"small": {"atoms": 64, "nearest_image_Å": 10.9}, "main": {"atoms": 216, "nearest_image_Å": 16.3, "matrix": [[-3, -6, -3], [-3, 0, 3], [-3, 0, -3]], "k_point": [0.23, -0.23, -0.25]}, "large": {"atoms": 512, "nearest_image_Å": 21.8}}}, "notes_on_the_results": {"notes_with_values_in_HSE06_unless_they_name_another_method": ["Au_Si(+1) has another spin within 0.1 eV, so its spin is undecided.", "Au_Si(0) has another spin within 0.1 eV, so its spin is undecided.", "Au_Si(-1) has another spin within 0.1 eV, so its spin is undecided."]}, "run_times": ["search of many r²SCAN relaxations, four at a time, in the small cell, 15 runs (64 to 65 atoms): 481 to 1,232 s each on 16 vCPUs (AMD EPYC).", "r²SCAN relaxation, in the main cell, 27 runs: 70 to 472 s each on 8 vCPUs (AMD EPYC, Intel Xeon).", "HSE06 band edges, in the primitive cell (2 atoms): 7 s on 32 vCPUs (AMD EPYC).", "r²SCAN band edges, in the primitive cell, 2 runs (2 atoms): 6 to 14 s each on 32 vCPUs (AMD EPYC).", "HSE06 relaxation, in the main cell, 10 runs: 7 to 25 s each on one H100.", "r²SCAN single point, in the main cell on 2×2×2 k-points, 15 runs: 87 to 934 s each on 16 vCPUs (AMD EPYC, Intel Xeon).", "r²SCAN single point, in the main cell, 6 runs: 72 to 166 s each on 8 vCPUs (AMD EPYC).", "r²SCAN relaxation, in the large cell: 113 s on 32 vCPUs (AMD EPYC).", "r²SCAN relaxation, in the large cell, 3 runs: 10 to 21 s each on one H100."]}